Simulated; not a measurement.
{"material": "PtS₂ on InSe", "family": "stacked monolayers of unlike semiconductors", "design": {"first": "InSe", "second": "PtS2"}, "what": "The band offsets of one monolayer on another. The barrier for an electron is the second sheet's conduction edge less the first's, and for a hole the first's valence edge less the second's. Where a sheet's two faces are of different elements, the one named last faces the other sheet. A polar sheet's free structure may be given either way up. No sheet's stability was tested. Structures are Cartesian, in Å.", "method": "Each free sheet is relaxed in r²SCAN+rVV10 within its structure type, after a rough relaxation in PBEsol. Its band edges against the vacuum are HSE06's, with r²SCAN's shift by spin–orbit coupling. A slightly strained common cell, relaxed in r²SCAN+rVV10, adds the dipole that joining makes. It stands for a twisted or incommensurate stack, on which the spacing and binding depend. The sheets' mixing of states and screening of each other are left out, as are excitons, and an alloy is one ordered cell. All is in VASP, without spin polarisation.", "check_against_measurements": {"summary": "No barrier for electrons was scored against a measurement in this family. Five between dichalcogenides of Mo, W or Pt were missed by 0.07 eV on average (Baranowski 2017, Li 2021, Catanzaro 2023, Zhao 2024, Zhang 2025). The one that was found for another sheet, from MoS₂ into BN, is converted from two measurements for holes that disagree (Xing 2020, Huberich 2026), and the calculation is 1.3 eV under their mean. The barrier for holes failed its check, mostly through doubtful measurements that it missed by up to 2.8 eV, as from WSe₂ into SnS₂ (Zribi 2019). It was 0.4 to 0.5 eV too small into BN from three dichalcogenides (Ulstrup 2019, Sushko 2020, Magorrian 2022), and 0.4 too large from MoSe₂ into PbI₂ (Xiao 2020). From WS₂ into GaS it is 0.97 eV, against 0.58 for stoichiometric GaS and 0.92 for a sulphur-poor film (Lu 2021). The least change below is a guess from those misses. No binding energy was checked.", "properties": {"barrier for electrons": {"bar": "unchecked", "least_change_taken_as_resolved": "0.6 eV"}}, "failed": {"barrier for holes": "an error in a change of 1.12 eV, against a bar of 0.35 and 1.07 for predicting no change, mostly through three doubtful measurements among nine"}}, "caution": "Some of these results are doubtful; see the notes after them.", "first": {"name": "InSe", "formula": "InSe", "structure_type": "like GaSe, with pairs of bonded cations", "edges_against_the_facing_vacuum_eV": {"r2SCAN": {"valence": -6.247, "conduction": -4.191}, "HSE06": {"valence": -6.51, "conduction": -4.098}, "HSE06_with_spin_orbit_shift": {"valence": -6.481, "conduction": -4.092}}, "edges_in_this_cell's_zone": ["0.26 Å⁻¹ from Γ", "Γ"], "gap_eV": 2.388, "least_direct_gap_eV": 2.426, "vacuum_rise_from_far_to_facing_side_eV": 0.0, "before_relaxing": {"symbols": ["Se", "In", "In", "Se"], "cell": [[4.0348, 0.0, 0.0], [-2.0174, 3.494239, 0.0], [0.0, 0.0, 19.238218]], "positions": [[0.0, 2.329493, 7.0], [0.0, 0.0, 8.199109], [0.0, 0.0, 11.039109], [0.0, 2.329493, 12.238218]]}, "relaxed": {"symbols": ["Se", "In", "In", "Se"], "cell": [[4.011502, 0.0, 0.0], [-2.005751, 3.474063, 0.0], [0.0, 0.0, 19.338105]], "positions": [[-0.0, 2.316042, 7.0], [-0.0, 0.0, 8.276036], [-0.0, 0.0, 11.062069], [-0.0, 2.316042, 12.338105]]}}, "second": {"name": "PtS2", "formula": "PtS2", "structure_type": "octahedra, like CdI₂", "edges_against_the_facing_vacuum_eV": {"r2SCAN": {"valence": -6.638, "conduction": -4.574}, "HSE06": {"valence": -7.033, "conduction": -4.344}, "HSE06_with_spin_orbit_shift": {"valence": -6.944, "conduction": -4.323}}, "edges_in_this_cell's_zone": ["0.49 Å⁻¹ from Γ", "0.46 Å⁻¹ from Γ"], "gap_eV": 2.621, "least_direct_gap_eV": 2.742, "vacuum_rise_from_far_to_facing_side_eV": -0.0, "before_relaxing": {"symbols": ["S", "Pt", "S"], "cell": [[3.4463, 0.0, 0.0], [-1.72315, 2.984583, 0.0], [0.0, 0.0, 16.719636]], "positions": [[-0.0, 1.989722, 7.0], [0.0, 0.0, 8.359818], [1.72315, 0.994861, 9.719636]]}, "relaxed": {"symbols": ["S", "Pt", "S"], "cell": [[3.526141, 0.0, 0.0], [-1.76307, 3.053728, 0.0], [0.0, 0.0, 16.491463]], "positions": [[-0.0, 2.035818, 7.0], [-0.0, 0.0, 8.245732], [1.76307, 1.017909, 9.491463]]}}, "alignment": "type II, with electrons in PtS₂ and holes in InSe, 2.21 eV apart", "barriers_from_first_into_second_eV": {"electron": -0.175, "hole": 0.407}, "stack": {"principal_strains": [[0.0075, 0.0075], [-0.0074, -0.0074]], "spacing_A": 3.319, "rigid_binding_meV_per_A2": 12.85, "rise_of_second_sheet_by_the_dipole_eV": 0.056, "before_relaxing": {"symbols": ["Se", "In", "In", "Se", "Se", "In", "In", "Se", "Se", "In", "In", "Se", "S", "Pt", "S", "S", "Pt", "S", "S", "Pt", "S", "S", "Pt", "S"], "cell": [[7.000398, 0.0, 0.0], [-3.500199, 6.062522, 0.0], [0.0, 0.0, 25.168568]], "positions": [[2.333466, 4.041681, 7.0], [-0.0, 4.041681, 8.276036], [-0.0, 4.041681, 11.062069], [2.333466, 4.041681, 12.338105], [2.333466, 0.0, 7.0], [0.0, 0.0, 8.276036], [0.0, 0.0, 11.062069], [2.333466, 0.0, 12.338105], [-1.166733, 2.020841, 7.0], [3.500199, 2.020841, 8.276036], [3.500199, 2.020841, 11.062069], [-1.166733, 2.020841, 12.338105], [0.309999, 2.190841, 18.168568], [-1.4401, 3.201261, 16.922836], [5.560298, 1.180421, 15.677105], [3.810198, 2.190841, 18.168568], [2.060099, 3.201261, 16.922836], [2.060099, 1.180421, 15.677105], [-1.4401, 5.222102, 18.168568], [0.31, 0.17, 16.922836], [3.810199, 4.211682, 15.677105], [2.060099, 5.222102, 18.168568], [3.810199, 0.17, 16.922836], [0.31, 4.211682, 15.677105]]}, "relaxed": {"symbols": ["Se", "In", "In", "Se", "Se", "In", "In", "Se", "Se", "In", "In", "Se", "S", "Pt", "S", "S", "Pt", "S", "S", "Pt", "S", "S", "Pt", "S"], "cell": [[7.000398, 0.0, 0.0], [-3.500199, 6.062522, 0.0], [0.0, 0.0, 25.151329]], "positions": [[2.334926, 4.041648, 7.0], [0.000716, 4.042142, 8.264051], [0.001373, 4.042803, 11.04792], [2.327843, 4.041198, 12.318591], [2.333204, 0.000688, 7.000276], [0.000255, -0.0002, 8.263461], [0.000444, -0.001356, 11.054144], [2.336414, -0.008341, 12.31519], [-1.166928, 2.020304, 7.001018], [3.499953, 2.020693, 8.26078], [3.499066, 2.021452, 11.053615], [-1.162499, 2.030867, 12.306225], [0.312116, 2.190561, 18.150595], [-1.439326, 3.199793, 16.890432], [5.555815, 1.170903, 15.640142], [3.80936, 2.190594, 18.150284], [2.060527, 3.204033, 16.890498], [2.057995, 1.191465, 15.633621], [-1.441738, 5.218813, 18.151329], [0.310957, 0.169732, 16.891767], [3.816625, 4.210432, 15.629452], [2.059485, 5.225424, 18.151209], [3.807892, 0.168815, 16.891921], [0.30731, 4.210239, 15.624973]]}}, "notes_on_the_results": {"warnings": ["One barrier is too near zero for this method to settle the type of alignment."]}, "run_times": ["r²SCAN+rVV10 relaxation of a free sheet in VASP, on 8×8 k-points (4 atoms): 367 s on 16 vCPUs (AMD EPYC).", "r²SCAN and HSE06 bands of a free sheet in VASP, on 12×12 k-points (4 atoms): 353 s on 16 vCPUs (AMD EPYC).", "r²SCAN bands of a free sheet with spin–orbit coupling in VASP, on 24×24 k-points (4 atoms): 667 s on 16 vCPUs (AMD EPYC).", "r²SCAN+rVV10 relaxation of a free sheet in VASP, on 9×9 k-points (3 atoms): 196 s on 16 vCPUs (Intel Xeon).", "r²SCAN and HSE06 bands of a free sheet in VASP, on 18×18 k-points (3 atoms): 285 s on 16 vCPUs (AMD EPYC).", "r²SCAN bands of a free sheet with spin–orbit coupling in VASP, on 36×36 k-points (3 atoms): 313 s on 16 vCPUs (AMD EPYC).", "r²SCAN+rVV10 search for the stack's spacing in VASP, on 3×3 k-points (24 atoms): 216 s on 16 vCPUs (AMD EPYC).", "r²SCAN+rVV10 relaxation of the stack in VASP, on 3×3 k-points (24 atoms): 590 s on 16 vCPUs (AMD EPYC).", "r²SCAN+rVV10 energy and dipole of the stack in VASP, on 3×3 k-points (24 atoms): 280 s on 16 vCPUs (AMD EPYC).", "r²SCAN+rVV10 energy and dipole of the stack's lower sheet in VASP, on 3×3 k-points (12 atoms): 166 s on 16 vCPUs (Intel Xeon).", "r²SCAN+rVV10 energy and dipole of the stack's upper sheet in VASP, on 3×3 k-points (12 atoms): 160 s on 16 vCPUs (AMD EPYC)."]}